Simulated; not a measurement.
{"formula": "BiO(IO3)", "space_group": "Pca2_1", "property": "relaxed structure and ground state", "method": {"name": "rev-vdW-DF2", "program": "VASP 6.6.1", "in_general": "The crystal is relaxed with density functional theory in VASP, a plane-wave PAW code, using rev-vdW-DF2, a nonlocal van der Waals functional, with spin. DFT starts from a learned potential's guess (PET-MAD or PET-OMat) where that lies near the starting structure, and from the starting structure too where the guess goes far. A few collinear magnetic orders are tried wherever a moment survives, and the relaxation keeps the starting symmetry unless such an order lowers it. All this is at 0 K, for perfectly ordered crystals, without zero-point energy, spin–orbit coupling or a Hubbard U. VASP gives the energies, forces and stresses, and our own optimiser moves the atoms and the cell, with the stress corrected for the finite cutoff.", "caveats": ["Spin–orbit coupling, which is left out, may narrow this gap. In our tests on 266 insulators with bismuth, pooled over methods from PBE and r²SCAN to hybrids and G₀W₀, it took 0.45 eV off the gap in the median, and up to 1.7."]}, "structure": {"cell": {"a": 5.65, "b": 11.072, "c": 5.73}, "sites": [["Bi", "4a", 0.0143, 0.1107, 0], ["I", "4a", 0.0008, 0.3693, 0.4784], ["O", "4a", 0.1176, 0.2193, 0.3879], ["O", "4a", 0.1541, 0.701, 0.2311], ["O", "4a", 0.242, -0.0008, 0.7391], ["O", "4a", 0.2417, 0.4348, 0.1364]], "relaxed_in": "rev-vdW-DF2", "starting_structure": "a measured one from the Crystallography Open Database", "before_relaxation": {"space_group": "Pca2_1", "cell": {"a": 5.658, "b": 11.039, "c": 5.748}, "sites": [["Bi", "4a", 0.0209, 0.1104, 0], ["I", "4a", 0.0023, 0.3671, 0.4755], ["O", "4a", 0.1206, 0.2196, 0.3801], ["O", "4a", 0.152, 0.7021, 0.2179], ["O", "4a", 0.2336, 0.0032, 0.7279], ["O", "4a", 0.2474, 0.4328, 0.1276]]}}, "values": {"volume_Å3_per_atom": 14.94, "density_g_per_cm3": 7.41, "formation_energy_eV_per_atom": -0.877, "band_gap_eV": 2.28, "least_direct_gap_eV": 2.49, "magnetic_order": "none"}, "measured": ["Measured at an unlisted temperature: a = 5.658 Å, b = 11.039 Å and c = 5.748 Å (Nguyen et al., Journal of the American Chemical Society, 2011; COD 4106584). The relaxed volume is 0.2% smaller. In the measured cell, the relaxed fractional coordinates put every atom within 0.07 Å of its measured place."], "notes_on_the_results": {"notes": ["Relaxed BiO(IO₃): space group Pca2_1, 24 atoms in the primitive cell, 14.94 Å³ per atom, 7.41 g/cm³", "Neighbours: Bi has 7 O at 2.30 to 2.76 Å [1 more O at 3.20 Å]. I has 5 O (3 at 1.86, 1 at 2.49 and 1 at 2.54 Å) [IO₃ trigonal pyramid]. O1 has 1 I at 1.86 Å and 2 Bi at 2.49 and 2.59 Å. O2 has 1 I at 1.86 Å and 1 Bi at 2.76 Å (I–O–Bi 126°). O3 has 4 Bi at 2.30 to 2.47 Å. O4 has 2 I at 1.86 and 2.49 Å (134° apart). The shortest Bi–Bi distance is 3.74 Å.", "The strongest bonds, judged by their lengths, form layers, and the shortest contact between those is I–O at 2.72 Å.", "Formation energy: −0.877 eV per atom, from rhombohedral Bi (space group R-3m), solid I₂ (space group Cmce) and O₂ molecules.", "Magnetism: no moments survive from a start with parallel spins.", "Band gap (rev-vdW-DF2): 2.28 eV, indirect, from a point near k = (0.39, 0.5, 0) to the zone-boundary point k = (0, 0.5, 0). The least direct gap is 2.49 eV, at a point near k = (0.06, 0.5, 0). Spin–orbit coupling, which is left out, may narrow this gap. In our tests on 266 insulators with bismuth, pooled over methods from PBE and r²SCAN to hybrids and G₀W₀, it took 0.45 eV off the gap in the median, and up to 1.7. Here k is in the reciprocal axes of the conventional cell."]}, "run_times": {"this_calculation": ["VASP, rev-vdW-DF2 single point (24 atoms, 18 k-points, spin-polarised, light settings): 2.6 min on 32 vCPUs (AMD EPYC).", "The learned potential PET-OMat, finite-difference Hessian to precondition DFT's relaxation, 2 runs (24 atoms): 12 to 13 s each on 4 vCPUs (AMD EPYC).", "VASP, rev-vdW-DF2 relaxation, 2 runs (24 atoms): 5.7 min (18 k-points, 5 steps) and 6.2 min (64 k-points, 3 steps) on 32 vCPUs (AMD EPYC).", "VASP, rev-vdW-DF2 single point with band energies (24 atoms, 24 k-points, bands at 139 k-points): 6.2 min on 32 vCPUs (AMD EPYC).", "Together these used 11 vCPU-hours."]}}